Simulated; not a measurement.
{"formula": "C2H8Cl2CuN4", "space_group": "C2/c", "property": "effective masses", "method": {"name": "r²SCAN+rVV10 without spin–orbit coupling or phonons, as the bare bands' conductivity masses, averaged over each edge's carriers at 300 K", "program": "The DFT code and BoltzTraP2 26.3.1"}, "notes": ["A carrier's mass is the harmonic mean over directions.", "The distance to the next band is the least at one k-point, among the states within 0.1 eV of the edge.", "The moments are held in their order, which a real crystal may have lost at 300 K. Another order, even of nearly the same energy, can halve or double a heavy mass.", "Values are capped at 50 mₑ. A heavier mass is only rough, and the interpolation's noise can make it far too light.", "Coordinates of k are in the reciprocal axes of the conventional cell.", "The remaining notes are on the crystal's structure and ground state.", "r²SCAN makes azides too stable beside N₂. So an azide can seem stable though the real one would release energy by giving off N₂.", "r²SCAN binds monovalent Cu in halides too weakly against divalent Cu and the metal, by 0.3 to 0.5 eV for each Cu atom in our tests against measurement. So it makes the real CuCl, CuBr and CuI unstable, and halides with less Cu too stable.", "Without a U, the gap in r²SCAN+rVV10 of a compound with moments on an open d shell can be several times too narrow.", "r²SCAN+rVV10 can choose the wrong magnetic order, or give one to a crystal that really has none."], "caution": "Some of these results are doubtful; see the notes after them.", "values": {"electron_mass_mₑ": "over 50", "electron_masses_by_direction_mₑ": {"along b": 42, "at 11° from a": 43, "at 11° from the normal to the ab plane": "over 50"}, "electron_density_of_states_mass_mₑ": 15, "effective_density_of_conduction_states_at_300_K_per_cm3": 1.5e+21, "conduction_bottom_at": "zone-boundary point k = (1, 0, −0.5)", "distance_to_the_next_conduction_band_of_its_spin_eV": 0.0, "hole_mass_mₑ": "over 50", "hole_masses_by_direction_mₑ": {"along b": 22, "at 14° from [10−1]": "over 50", "at 8° from [101]": "over 50"}, "hole_density_of_states_mass_mₑ": 18, "effective_density_of_valence_states_at_300_K_per_cm3": 2e+21, "valence_top_at": "near k = (0.56, 0, 0.24)", "distance_to_the_next_valence_band_of_its_spin_eV": 0.0}, "structure": {"cell": {"a": 14.855, "b": 10.998, "c": 10.571, "beta": 120.42}, "sites": [["Cu", "8f", 0.0349, 0.1067, 0.4346], ["C", "8f", 0.1516, 0.4791, 0.8155], ["C", "8f", 0.235, 0.3637, 0.2401], ["N", "8f", 0.0425, 0.0746, 0.9604], ["N", "8f", 0.0827, 0.148, 0.9189], ["N", "8f", 0.1212, 0.2165, 0.8801], ["N", "8f", 0.1752, 0.3902, 0.3142], ["H", "8f", 0.1051, 0.469, 0.8678], ["H", "8f", 0.1088, 0.4455, 0.7033], ["H", "8f", 0.1063, 0.3419, 0.2621], ["H", "8f", 0.1871, 0.3881, 0.1249], ["H", "8f", 0.1938, 0.0822, 0.7096], ["H", "8f", 0.2248, 0.4299, 0.8777], ["H", "8f", 0.2159, 0.3598, 0.4208], ["H", "8f", 0.2538, 0.2674, 0.2516], ["Cl", "8f", 0.0385, 0.31, 0.4629], ["Cl", "8f", 0.1441, 0.1049, 0.3439]], "relaxed_in": "r²SCAN+rVV10", "starting_structure": "a measured one from the Crystallography Open Database"}, "ground_state": {"method": "r²SCAN+rVV10", "program": "dft", "energy_above_hull_meV_per_atom": 278, "magnetic_order": "antiferromagnetic"}, "notes_on_the_results": {"notes": ["Electrons, whose edge lies at the zone-boundary point k = (1, 0, −0.5): 41.9 mₑ along b, 43.2 at 11° from a and 300 at 11° from the normal to the ab plane, with a harmonic mean of 60. Their density-of-states mass, with all bands and valleys, is 15.1 mₑ. At the edge's own wavevector, the next band of its spin lies 0.03 eV higher. Among the states within 0.1 eV of the edge, that vertical distance falls to zero.", "The valence band comes within 0.02 eV of its top at the zone-boundary point k = (1, 0, −0.5) too.", "Holes, whose edge lies at a point near k = (0.56, 0, 0.24): 21.9 mₑ along b, 87 at 14° from [10−1] and 520 at 8° from [101], with a harmonic mean of 51. Their band comes within 0.02 eV of that edge at the zone-boundary point k = (1, 0, −0.5), where the gap counts as direct. Their density-of-states mass, with all bands and valleys, is 18.4 mₑ. At the edge's own wavevector, the next band of its spin lies 0.03 eV lower. Among the states within 0.1 eV of the edge, that vertical distance falls to zero.", "HSE06 puts the valence top at zone-boundary point k = (1, 0, 0), so the holes' masses may differ from these.", "The gap of these bands, 1.37 eV, is well under HSE06's, 3.06, but HSE06 can overstate the gaps of such compounds, so either may be the nearer.", "The remaining notes are on the crystal's structure and ground state.", "Its volume ends 6% smaller than in the measured structure from which it began. The calculation leaves out thermal and zero-point expansion."], "on_the_method": {"known_error": "We have no test on magnets or on bands as narrow as its electrons' and holes', whose masses depend strongly on the functional, and whose real carriers often hop as small polarons."}}, "run_times": {"this_property": ["r²SCAN+rVV10 single point with band energies, 5 runs (68 atoms, 60 k-points, spin-polarised): from 62 s (bands at 1 k-point) to 9.9 min (bands at 320 k-points) on 16 vCPUs (AMD EPYC), summing to 24 min.", "BoltzTraP2, band interpolation and Boltzmann transport (68 atoms, 18 bands, 37 irreducible k-points): 4 s on 4 vCPUs (AMD EPYC).", "Together these used 6.4 vCPU-hours."]}}